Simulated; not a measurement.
{"series": "Permittivity and gap: anatase TiO₂ with 4 M for Ti and 4 Ta for Ti in 8 formula units, in the lowest arrangement found, stress-free", "what_changes": "M", "about": "These values are gathered from the members' own records, and the series may have further members that aren't given here. A pair of members is compared in the methods that have both. The methods disagree on it if two put it in opposite orders, each by more than any stated margin, and it's otherwise too close to tell if one is within that margin. Signs are counted likewise. A percentage is null where the mean size is within the margin. Agreement between methods doesn't show that they're right.", "quantities": [{"quantity": "1000 over the mean static permittivity", "methods_and_checks": ["DFT in VASP at 0 K, in small ordered cells, from structures that the learned potential PET-MAD proposed. Each functional has its own relaxations. A ferroelectric cell's permittivity is that of one frozen domain. So a dopant or strain that makes it more polar can lower it here, and yet raise it at room temperature, by bringing the Curie point nearer. No such permittivity has a check against measurements. Of the checks against measurements that bear on such cells, r²SCAN+rVV10 passed 1 and missed 3, as the members' records say. It missed the check of changes with doping and alloying. A doped cell is one arrangement in one shape of cell, either of which can decide the sign of a change."], "members": [{"member": "Al", "note": "As the cell repeats, its added Al and Ta atoms form an endless network of sites under 4 Å apart.", "r²SCAN+rVV10": 75.9, "PBEsol": 73.7, "LDA": 76.4}, {"member": "Ga", "note": "As the cell repeats, its added Ga and Ta atoms form an endless network of sites under 4 Å apart.", "r²SCAN+rVV10": 69.4, "PBEsol": 67.2, "LDA": 70.2}, {"member": "In", "note": "As the cell repeats, its added In and Ta atoms form an endless network of sites under 4 Å apart.", "r²SCAN+rVV10": 83.9, "PBEsol": 81.7, "LDA": 85.5}, {"member": "Sc", "note": "As the cell repeats, its added Sc and Ta atoms form an endless network of sites under 4 Å apart.", "r²SCAN+rVV10": 66.6, "PBEsol": 63.9, "LDA": 67.1}], "agreement": {"margin": 0.7, "all methods": {"on_each_member's_sign": {"agree": 4, "disagree": 0}, "on_each_pair's_order": {"agree": 6, "disagree": 0}}, "PBEsol against r²SCAN+rVV10": {"on_each_member's_sign": {"agree": 4, "disagree": 0}, "on_each_pair's_order": {"agree": 6, "disagree": 0}, "mean_difference": -2.33, "mean_absolute_difference_as_percent_of_the_mean_size": 3.1, "mean_absolute_difference_in_changes_between_members_as_percent_of_their_mean_size": 2.6}, "LDA against r²SCAN+rVV10": {"on_each_member's_sign": {"agree": 4, "disagree": 0}, "on_each_pair's_order": {"agree": 6, "disagree": 0}, "mean_difference": 0.85, "mean_absolute_difference_as_percent_of_the_mean_size": 1.1, "mean_absolute_difference_in_changes_between_members_as_percent_of_their_mean_size": 6.2}}}, {"quantity": "the permittivity between fields of ±1 MV/cm along the most polarisable axis", "methods_and_checks": ["DFT in VASP at 0 K, in small ordered cells, from structures that the learned potential PET-MAD proposed. Each functional has its own relaxations. Of the checks against measurements that bear on such cells, r²SCAN+rVV10 passed none and missed 1, as the members' records say. A doped cell is one arrangement in one shape of cell, either of which can decide the sign of a change."], "members": [{"member": "Al", "note": "As the cell repeats, its added Al and Ta atoms form an endless network of sites under 4 Å apart.", "r²SCAN+rVV10": 14.5, "PBEsol": 14.7, "LDA": 14.4}, {"member": "Ga", "note": "As the cell repeats, its added Ga and Ta atoms form an endless network of sites under 4 Å apart.", "r²SCAN+rVV10": 14.4, "PBEsol": 15.5, "LDA": 14.5}, {"member": "In", "note": "As the cell repeats, its added In and Ta atoms form an endless network of sites under 4 Å apart.", "r²SCAN+rVV10": 12.2, "PBEsol": 12.7, "LDA": 12.1}, {"member": "Sc", "note": "As the cell repeats, its added Sc and Ta atoms form an endless network of sites under 4 Å apart.", "r²SCAN+rVV10": 15.7, "PBEsol": 16.4, "LDA": 15.6}], "agreement": {"margin": 0.5, "all methods": {"on_each_member's_sign": {"agree": 4, "disagree": 0}, "on_each_pair's_order": {"agree": 5, "disagree": 0, "too_close_to_tell": 1}}, "PBEsol against r²SCAN+rVV10": {"on_each_member's_sign": {"agree": 4, "disagree": 0}, "on_each_pair's_order": {"agree": 5, "disagree": 0, "too_close_to_tell": 1}, "mean_difference": 0.625, "mean_absolute_difference_as_percent_of_the_mean_size": 4.4, "mean_absolute_difference_in_changes_between_members_as_percent_of_their_mean_size": 27.4}, "LDA against r²SCAN+rVV10": {"on_each_member's_sign": {"agree": 4, "disagree": 0}, "on_each_pair's_order": {"agree": 5, "disagree": 0, "too_close_to_tell": 1}, "mean_difference": -0.05, "mean_absolute_difference_as_percent_of_the_mean_size": 0.7, "mean_absolute_difference_in_changes_between_members_as_percent_of_their_mean_size": 5.7}}}, {"quantity": "the gap, in eV", "methods_and_checks": ["DFT in VASP at 0 K, in small ordered cells, from structures that the learned potential PET-MAD proposed. Each functional has its own relaxations, but for the hybrids and any G₀W₀, which are on the r²SCAN+rVV10 structures. Of the checks against measurements that bear on such cells, HSE06 passed 1 and missed none, as the members' records say. A doped cell is one arrangement in one shape of cell, either of which can decide the sign of a change."], "members": [{"member": "Al", "note": "As the cell repeats, its added Al and Ta atoms form an endless network of sites under 4 Å apart.", "r²SCAN+rVV10": 4.46, "PBEsol": 3.9, "LDA": 3.9, "HSE06": 5.57, "dielectric-dependent hybrid": 6.28}, {"member": "Ga", "note": "As the cell repeats, its added Ga and Ta atoms form an endless network of sites under 4 Å apart.", "r²SCAN+rVV10": 4.04, "PBEsol": 3.47, "LDA": 3.47, "HSE06": 5.16, "dielectric-dependent hybrid": 5.66}, {"member": "In", "note": "As the cell repeats, its added In and Ta atoms form an endless network of sites under 4 Å apart.", "r²SCAN+rVV10": 4.24, "PBEsol": 3.63, "LDA": 3.67, "HSE06": 5.32, "dielectric-dependent hybrid": 5.87}, {"member": "Sc", "note": "As the cell repeats, its added Sc and Ta atoms form an endless network of sites under 4 Å apart.", "r²SCAN+rVV10": 4.21, "PBEsol": 3.69, "LDA": 3.66, "HSE06": 5.35, "dielectric-dependent hybrid": 5.81}], "agreement": {"margin": 0.02, "all methods": {"on_each_member's_sign": {"agree": 4, "disagree": 0}, "on_each_pair's_order": {"agree": 5, "disagree": 1}}, "PBEsol against r²SCAN+rVV10": {"on_each_member's_sign": {"agree": 4, "disagree": 0}, "on_each_pair's_order": {"agree": 5, "disagree": 1}, "mean_difference": -0.565, "mean_absolute_difference_as_percent_of_the_mean_size": 13.3, "mean_absolute_difference_in_changes_between_members_as_percent_of_their_mean_size": 21.7}, "LDA against r²SCAN+rVV10": {"on_each_member's_sign": {"agree": 4, "disagree": 0}, "on_each_pair's_order": {"agree": 5, "disagree": 0, "too_close_to_tell": 1}, "mean_difference": -0.562, "mean_absolute_difference_as_percent_of_the_mean_size": 13.3, "mean_absolute_difference_in_changes_between_members_as_percent_of_their_mean_size": 5.4}, "HSE06 against r²SCAN+rVV10": {"on_each_member's_sign": {"agree": 4, "disagree": 0}, "on_each_pair's_order": {"agree": 5, "disagree": 1}, "mean_difference": 1.11, "mean_absolute_difference_as_percent_of_the_mean_size": 26.3, "mean_absolute_difference_in_changes_between_members_as_percent_of_their_mean_size": 14.7}, "dielectric-dependent hybrid against r²SCAN+rVV10": {"on_each_member's_sign": {"agree": 4, "disagree": 0}, "on_each_pair's_order": {"agree": 6, "disagree": 0}, "mean_difference": 1.67, "mean_absolute_difference_as_percent_of_the_mean_size": 39.4, "mean_absolute_difference_in_changes_between_members_as_percent_of_their_mean_size": 51.9}}}]}